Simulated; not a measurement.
{"formula": "ScIr5Ga4", "space_group": "P4/mmm", "property": "Bader charges", "method": {"name": "r²SCAN, with Bader's analysis of the density", "program": "our DFT code", "known_error": "In our tests on over 100 crystals, our DFT code's and VASP's mean charges of an element differed by 0.01 e in the median, and by about 0.3 e at most, in perchlorates, where our DFT code's match a calculation with all the electrons."}, "notes": ["Sites are numbered by element in the order of the structure's list, and are given only where an element's atoms differ by 0.05 e or more.", "A Bader charge is not an oxidation state: in a salt it's usually smaller, and in an alloy it also counts how the atoms share the space.", "Our own script averages the atoms' charges, and gives any maximum of the density on a bond between two like atoms of a non-metal or metalloid to those atoms.", "Electrons between the atoms, as in an electride, count as an atom's unless the density has a maximum there.", "The values leave out spin–orbit coupling."], "values": {"mean_charges_e": {"Sc": 1.63, "Ir": -1.03, "Ga": 0.88}, "charges_of_unlike_sites_e": {"Ir1": -0.87, "Ir2": -1.26, "Ir3": -0.87, "Ga1": 0.85, "Ga2": 0.9}, "mean_basin_volumes_Å3": {"Sc": 9.8, "Ir": 19.1, "Ga": 9.8}}, "structure": {"cell": {"a": 2.996, "c": 16.059}, "sites": [["Sc", "1a", 0, 0, 0], ["Ir", "1d", 0.5, 0.5, 0.5], ["Ir", "2h", 0.5, 0.5, 0.1189], ["Ir", "2h", 0.5, 0.5, 0.3111], ["Ga", "2g", 0, 0, 0.2088], ["Ga", "2g", 0, 0, 0.4035]], "relaxed_in": "r²SCAN", "starting_structure": "a calculated one from the Alexandria database"}, "ground_state": {"method": "r²SCAN", "program": "our DFT code", "energy_above_hull_meV_per_atom": 39, "magnetic_order": "none"}, "run_times": {"this_property": ["Our DFT code, r²SCAN single point with Bader charges (10 atoms, 576 k-points): 33 s on 4 vCPUs (AMD EPYC)."]}}